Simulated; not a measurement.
{"formula": "C14H18Br2N2S2", "space_group": "P-1", "property": "effective masses", "method": {"name": "r²SCAN+rVV10 without spin–orbit coupling or phonons, as the bare bands' conductivity masses, averaged over each edge's carriers at 300 K", "program": "The DFT code and BoltzTraP2 26.3.1"}, "notes": ["A carrier's mass is the harmonic mean over directions.", "The distance to the next band is the least at one k-point, among the states within 0.1 eV of the edge.", "Values are capped at 50 mₑ. A heavier mass is only rough, and the interpolation's noise can make it far too light.", "Coordinates of k are in the reciprocal axes of the conventional cell.", "The remaining notes are on the crystal's structure and ground state.", "In a crystal of molecules, the gap in r²SCAN+rVV10 was typically 35 to 45% narrower than by G₀W₀ in our tests."], "caution": "Some of these results are doubtful; see the notes after them.", "structure": {"cell": {"a": 4.992, "b": 8.217, "c": 9.709, "alpha": 86.68, "beta": 85.47, "gamma": 88.2}, "sites": [["C", "2i", 0.0604, 0.2661, 0.4534], ["C", "2i", 0.0911, 0.4493, 0.0381], ["C", "2i", 0.1001, 0.231, 0.6061], ["C", "2i", 0.1591, 0.8171, 0.3108], ["C", "2i", 0.2875, 0.3359, 0.2182], ["C", "2i", 0.3222, 0.3109, 0.3691], ["C", "2i", 0.4286, 0.2575, 0.1127], ["H", "2i", -0.0224, 0.1593, 0.411], ["H", "2i", 0.0881, 0.6343, 0.5597], ["H", "2i", 0.1306, 0.8391, 0.2007], ["H", "2i", 0.178, 0.3393, 0.6486], ["H", "2i", 0.2388, 0.9279, 0.3476], ["H", "2i", 0.2538, 0.1339, 0.617], ["H", "2i", 0.3133, 0.7204, 0.3194], ["H", "2i", 0.3971, 0.4234, 0.4063], ["H", "2i", 0.4769, 0.2162, 0.3854], ["N", "2i", 0.0965, 0.444, 0.173], ["S", "2i", 0.3222, 0.3208, 0.9536], ["Br", "2i", 0.2959, 0.9, 0.8722]], "relaxed_in": "r²SCAN+rVV10", "starting_structure": "a measured one from the Crystallography Open Database"}, "values": {"electron_mass_mₑ": 2.0, "electron_masses_by_direction_mₑ": {"along [1−10]": 0.76, "at 27° from [110]": 7.0, "normal to the ab plane": "over 50"}, "electron_density_of_states_mass_mₑ": 3.7, "effective_density_of_conduction_states_at_300_K_per_cm3": 1.8e+20, "conduction_bottom_at": "zone-boundary point k = (0.5, 0, 0.5)", "distance_to_the_next_conduction_band_eV": 1.55, "hole_mass_mₑ": 3.9, "hole_masses_by_direction_mₑ": {"at 4° from [1−10]": 1.5, "at 24° from [110]": 10, "at 8° from the normal to the ab plane": 34}, "hole_density_of_states_mass_mₑ": 7.3, "effective_density_of_valence_states_at_300_K_per_cm3": 4.9e+20, "valence_top_at": "near k = (−0.17, 0.34, 0.49)", "distance_to_the_next_valence_band_eV": 0.99}, "ground_state": {"method": "r²SCAN+rVV10", "program": "dft", "energy_above_hull_meV_per_atom": 215, "magnetic_order": "none"}, "notes_on_the_results": {"notes": ["Electrons, whose edge lies at the zone-boundary point k = (0.5, 0, 0.5): 0.76 mₑ along [1−10], 7.05 at 27° from [110] and 95 normal to the ab plane, with a harmonic mean of 2.05. Their density-of-states mass, with all bands and valleys, is 3.73 mₑ. At the edge's own wavevector, the next band lies 1.87 eV higher. Among the states within 0.1 eV of the edge, that vertical distance falls to about 1.55 eV.", "The remaining notes are on the crystal's structure and ground state.", "Its volume ends 7% smaller than in the measured structure from which it began. The calculation leaves out thermal and zero-point expansion."], "on_the_method": {"known_error": "We have no test on crystals of molecules or on bands as narrow as its holes', whose masses depend strongly on the functional, and whose real carriers often hop as small polarons."}}, "run_times": {"this_property": ["r²SCAN+rVV10 single point with band energies, 6 runs (38 atoms, 30 k-points): from 7 s (bands at 1 k-point) to 23 s (bands at 320 k-points) on 16 vCPUs (AMD EPYC), summing to 1.8 min.", "BoltzTraP2, band interpolation and Boltzmann transport (38 atoms, 2 bands, 594 irreducible k-points): 5 s on 4 vCPUs (AMD EPYC).", "Together these used 30 vCPU-minutes."]}}